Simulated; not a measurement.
{"molecule": "MoHF5", "what": "How pentafluorohydridomolybdenum ionises, takes up an electron and breaks into ions, in the gas", "formula": "HF5Mo", "about": "Each species is calculated as one molecule in vacuum, in its lowest form found. Molecules are chosen to fill series, and some have never been made.", "series": ["The ions of MoF5X, in the gas", "The ions of MoH₆₋ₙFₙ, in the gas", "The ions of MoHFₙ, in the gas", "Ions by the loss of X from MoF5X, in the gas", "Ions by the loss of H from MoH₆₋ₙFₙ, in the gas", "Ions by the loss of H from MoHFₙ, in the gas", "Ions by the loss of F from MoF5X, in the gas", "Ions by the loss of F from MoH₆₋ₙFₙ, in the gas", "Ions by the loss of F from MoHFₙ, in the gas"], "method": {"program": "PySCF 2.15.1, with density fitting. Our own code converges most of its orbitals, by direct minimisation, moves the atoms, and does some of its sums in a faster order.", "structures": "Relaxed in ωB97X-D3(BJ) and def2-TZVP (def2-SVP on C and H past 12 atoms), with core potentials beyond Kr, and with diffuse s and p functions for an anion. Differences of its forces gave the harmonic vibrations. Hirshfeld's charges and spins rest on spherical, spin-restricted Hartree–Fock atoms in their ground configurations, with fractional fillings.", "search": "A neutral's shapes, conformers and spins were searched with the learned potential OrbMol-v2, and then with DFT. Each ion was relaxed in its likely spins, first in def2-SVP, from the neutral's structure, from forms that the potential proposed and, with up to 8 atoms, from stretched and bent ones. It's the lowest form that any start reached, even if its bonds changed. Other isomers weren't searched for, and may lie lower.", "energies": "Differences of single points on those structures, with all electrons and scalar relativity (X2C), in x2c-TZVPPall with diffuse s, p and d functions (on H, x2c-TZVPall with a diffuse s). Each electronic state is the lowest found in ωB97X-D3(BJ), and the other methods start from it. Open shells are unrestricted, and so is a singlet where that was found to lower it. The main method is ωB97M-V, whose VV10 term is added after convergence, and B2GP-PLYP is a double hybrid. Each species has the spin that is lowest in ωB97M-V, unless all three other functionals put another lower. PBE0, and r²SCAN more so, tend to spread a hole or an extra electron too widely, which makes such ions too stable. An anion counts only if it holds its electron, in ωB97M-V and at its own structure, since the energy of one that doesn't depends on the basis.", "CCSD(T)": "On BHandHLYP's determinant of the same state, in x2c-QZVPPall with diffuse s to f functions (on H, x2c-TZVPPall with diffuse s and p). The empty orbitals are cut to the natural ones with fillings over about 10⁻⁴, and MP2 adds the rest. The valence is correlated, with the outer core of groups 1 to 12 and the filled d shell of groups 13 and 14. It isn't extrapolated to a complete basis.", "shared_terms": "Every method's value includes the same spin–orbit shift, from two-component X2C with Boettger's screening, in a split-valence basis, with 30% exact and 70% non-collinear Slater exchange, whose spin part is scaled where a transition metal's spin would otherwise change. In tests that scaling itself lowered a state by up to 0.14 eV (2% of an ionisation energy), and which states had it isn't recorded. The shift can also miss much of a degenerate level's lowering, which matters most in small radicals of heavy metals. Adiabatic values and thresholds are for 0 K, with the same unscaled zero-point energies. Vertical ones have none. An affinity is positive where the anion lies below the neutral.", "neutrals_whose_search_was_refined_in_PBE0-D3(BJ)_in_dft": ["MoHF5", "MoF5", "MoHF4"]}, "checks_against_measurements": ["On 24 measured vertical ionisation energies of transition metals' compounds (d⁰ and d¹⁰ halides and oxides, metallocenes and two carbonyls), ωB97M-V is off by a mean of 0.22 eV (2.3%), which passes the limit of 5% that was set beforehand, as do its trends. It had no case like this one, so this counts as unchecked.", "On 23 measured adiabatic ionisation energies of transition metals' compounds (small oxides, carbonyls, Cp compounds and three monofluorides), ωB97M-V is off by a mean of 0.22 eV (2.9%), which passes the limit of 5% that was set beforehand, as do its trends. It had no case like this one, so this counts as unchecked.", "On 36 measured adiabatic electron affinities of transition metals' compounds (mostly oxides and carbonyls, with only two halides), ωB97M-V is off by a mean of 0.20 eV (9.8%), which passes the limit of 12% that was set beforehand, as do its trends. It had no case like this one, so this counts as unchecked.", "On 14 measured vertical detachment energies (two thirds of them of metal halides' closed-shell anions), ωB97M-V is off by a mean of 0.13 eV (2.7%), but that is too few to judge. It gave no value for 1 more. Its mean signed error is -2.0%, and its largest is 0.22 eV. Its differences between related molecules are 17% off, and 5 of the 5 that are clearly not zero have the right sign. The other methods' mean errors are PBE0-D3(BJ) 11.1% on 14, r²SCAN-D4 15.0% on 14, B2GP-PLYP-D3(BJ) 5.4% on 14, CCSD(T) 1.2% on 14.", "On 16 measured thresholds of dissociative ionisation (of halomethanes, three hydrides and three carbonyls), ωB97M-V is off by a mean of 0.25 eV (2.1%), which passes the limit of 3% that was set beforehand, as do its trends. It had no case like this one, so this counts as unchecked.", "Vertical affinities and the other thresholds have no check of their own."], "check_of_the_search": "120 of these molecules, of up to 25 atoms, were drawn at random and calculated again from other starts, with twice the search. Of 63 main-group ones, 59 kept their ionisation energies and adiabatic affinity within 0.05 eV (about 0.5% of an ionisation energy), and in 1 a value changed by over 0.2 eV or only one search found the ion. Of 57 with a transition metal, 54 kept their ionisation energies and adiabatic affinity within 0.05 eV (about 0.5% of an ionisation energy), and in none a value changed by over 0.2 eV or only one search found the ion.", "check_in_a_second_code": "Psi4 1.11 repeated ωB97M-V's single points for 56 small molecules drawn at random, from its own first guess and with no search for the electronic state. Of 99 adiabatic ionisation energies and affinities, 88 agree within 0.02 eV (about 0.2% of an ionisation energy, or 1% of an affinity), and 9 differ by over 0.1 eV. In 8 of those Psi4's total energies are the higher, as they would be if it stopped in a higher state. The median difference is 0.3 meV. ", "doubts": ["Some of these results are doubtful; see the notes after them."], "ionisation": {"vertical_ionisation_energy": {"eV": {"ωB97M-V": 12.99, "PBE0-D3(BJ)": 12.71, "r²SCAN-D4": 12.33, "B2GP-PLYP-D3(BJ)": 12.67, "CCSD(T)": 12.91}, "agreement": "They agree on its sign, and span 0.66 eV (5% of ωB97M-V's).", "of_which_eV": {"spin–orbit": 0.0}}, "adiabatic_ionisation_energy": {"the_ion_is": "rearranged", "eV": {"ωB97M-V": 7.88, "PBE0-D3(BJ)": 7.97, "r²SCAN-D4": 8.29, "B2GP-PLYP-D3(BJ)": 7.96, "CCSD(T)": 7.97}, "agreement": "They agree on its sign, and span 0.41 eV (5% of ωB97M-V's).", "of_which_eV": {"zero-point": 0.0, "spin–orbit": 0.0}}, "the_ion's_relaxation_from_the_neutral's_structure_in_ωB97M-V_eV": -5.12, "the_orbital_that_is_emptied_in_ωB97M-V": {"percent_on": {"F 2p": 40, "H 1s": 33, "Mo 4d": 20}, "rms_radius_Å": 1.6, "without_that_electron_it_is_a": "doublet"}, "notes": ["MoHF5⁺ has 1 stretched or broken Mo–H bond (2.97 Å) and 1 new F–H contact at a bonding distance (0.94 Å).", "A spectrum is unlikely to show the adiabatic value, since that form is so unlike the neutral, and a barrier may lie between them.", "In the search's def2-SVP, the lowest form with the neutral's bonds is a doublet 3.7 eV higher, which may not be a minimum."]}, "attachment": {"vertical_electron_affinity": {"eV": {"ωB97M-V": 3.06, "PBE0-D3(BJ)": 2.92, "r²SCAN-D4": 2.5, "B2GP-PLYP-D3(BJ)": 2.9, "CCSD(T)": 3.01}, "agreement": "They agree on its sign, and span 0.56 eV (18% of ωB97M-V's).", "of_which_eV": {"spin–orbit": 0.0}}, "adiabatic_electron_affinity": {"eV": {"ωB97M-V": 3.83, "PBE0-D3(BJ)": 3.62, "r²SCAN-D4": 3.33, "B2GP-PLYP-D3(BJ)": 3.69, "CCSD(T)": 3.78}, "agreement": "They agree on its sign, and span 0.50 eV (13% of ωB97M-V's).", "of_which_eV": {"zero-point": 0.1, "spin–orbit": 0.0}}, "anion's_vertical_detachment_energy": {"eV": {"ωB97M-V": 4.5, "PBE0-D3(BJ)": 4.31, "r²SCAN-D4": 3.84, "B2GP-PLYP-D3(BJ)": 4.21, "CCSD(T)": 4.35}, "agreement": "They agree on its sign, and span 0.66 eV (15% of ωB97M-V's).", "of_which_eV": {"spin–orbit": 0.01}}, "the_ion's_relaxation_from_the_neutral's_structure_in_ωB97M-V_eV": -0.66, "the_extra_electron's_orbital_in_the_relaxed_anion_in_ωB97M-V": {"percent_on": {"Mo 4d": 69, "F 2p": 26, "beyond the free atoms' filled and partly filled shells": 6}, "rms_radius_Å": 1.3, "without_that_electron_it_is_a": "singlet"}}, "breaking": {"a_threshold_is": "The least energy that an electron has to bring, for two parts at rest in their lowest forms. An ion can appear later than that, since no barrier or rate of breaking is calculated, and attachment happens only at the molecule's resonances, which aren't calculated either. A negative threshold means that the step gives out energy. To break a bond into neutrals or an ion pair, an electron usually has to excite the molecule first, which can take several eV more than the energy given. Only the breaks that are listed were calculated, and another, such as one within a ligand or the loss of H2 or HX, may need less.", "breaks": [{"parts": [{"species": "MoF5", "name": "molybdenum pentafluoride", "spins": {"MoF5": "doublet", "MoF5⁺": "singlet", "MoF5⁻": "triplet"}, "in_ωB97M-V_eV": {"adiabatic ionisation energy": 10.23, "adiabatic electron affinity": 3.35}}, {"species": "H", "name": "hydrogen atom", "spins": {"H": "doublet", "H⁺": "singlet", "H⁻": "singlet"}, "in_ωB97M-V_eV": {"adiabatic ionisation energy": 13.45, "adiabatic electron affinity": 0.76}}], "thresholds": [{"bond dissociation energy at 0 K": "MoHF5 → MoF5 + H", "eV": {"ωB97M-V": 1.06, "PBE0-D3(BJ)": 1.08, "r²SCAN-D4": 1.39, "B2GP-PLYP-D3(BJ)": 1.09, "CCSD(T)": 1.17}, "agreement": "They agree on its sign, and span 0.33 eV (31% of ωB97M-V's).", "of_which_eV": {"zero-point": -0.27, "spin–orbit": -0.01}}, {"dissociative ionisation": "e⁻ + MoHF5 → MoF5⁺ + H + 2 e⁻", "eV": {"ωB97M-V": 11.29, "PBE0-D3(BJ)": 11.14, "r²SCAN-D4": 11.07, "B2GP-PLYP-D3(BJ)": 11.06, "CCSD(T)": 11.27}, "agreement": "They agree on its sign, and span 0.23 eV (2% of ωB97M-V's).", "of_which_eV": {"zero-point": -0.22, "spin–orbit": 0.0}, "dissociation_energy_of_MoHF5⁺_into_these_in_ωB97M-V_eV": 3.41}, {"dissociative ionisation": "e⁻ + MoHF5 → MoF5 + H⁺ + 2 e⁻", "eV": {"ωB97M-V": 14.51, "PBE0-D3(BJ)": 14.71, "r²SCAN-D4": 15.0, "B2GP-PLYP-D3(BJ)": 14.66, "CCSD(T)": 14.77}, "agreement": "They agree on its sign, and span 0.49 eV (3% of ωB97M-V's).", "of_which_eV": {"zero-point": -0.27, "spin–orbit": -0.01}, "dissociation_energy_of_MoHF5⁺_into_these_in_ωB97M-V_eV": 6.63}, {"dissociative attachment": "e⁻ + MoHF5 → MoF5⁻ + H", "eV": {"ωB97M-V": -2.29, "PBE0-D3(BJ)": -2.09, "r²SCAN-D4": -1.49, "B2GP-PLYP-D3(BJ)": -2.16, "CCSD(T)": -2.19}, "agreement": "They agree on its sign, and span 0.80 eV (35% of ωB97M-V's).", "of_which_eV": {"zero-point": -0.31, "spin–orbit": 0.0}, "dissociation_energy_of_MoHF5⁻_into_these_in_ωB97M-V_eV": 1.54}, {"dissociative attachment": "e⁻ + MoHF5 → MoF5 + H⁻", "eV": {"ωB97M-V": 0.29, "PBE0-D3(BJ)": 0.49, "r²SCAN-D4": 0.71, "B2GP-PLYP-D3(BJ)": 0.58, "CCSD(T)": 0.45}, "agreement": "They agree on its sign, and span 0.42 eV (145% of ωB97M-V's).", "of_which_eV": {"zero-point": -0.27, "spin–orbit": -0.01}, "dissociation_energy_of_MoHF5⁻_into_these_in_ωB97M-V_eV": 4.12}, {"ion pair": "e⁻ + MoHF5 → MoF5⁺ + H⁻ + e⁻", "eV": {"ωB97M-V": 10.52, "PBE0-D3(BJ)": 10.56, "r²SCAN-D4": 10.39, "B2GP-PLYP-D3(BJ)": 10.55, "CCSD(T)": 10.55}, "agreement": "They agree on its sign, and span 0.17 eV (2% of ωB97M-V's).", "of_which_eV": {"zero-point": -0.22, "spin–orbit": 0.0}}]}, {"parts": [{"species": "MoHF4", "name": "tetrafluorohydridomolybdenum", "spins": {"MoHF4": "doublet", "MoHF4⁺": "singlet", "MoHF4⁻": "triplet"}, "in_ωB97M-V_eV": {"adiabatic ionisation energy, to MoHF4⁺ (rearranged)": 9.24, "adiabatic electron affinity": 3.21}, "notes": ["MoHF4⁺ has 1 stretched or broken Mo–H bond (2.77 Å) and 1 new F–H contact at a bonding distance (0.94 Å).", "In the search's def2-SVP, the lowest form with the neutral's bonds is a singlet 0.7 eV higher, which may not be a minimum."]}, {"species": "F", "name": "fluorine atom", "spins": {"F": "doublet", "F⁺": "triplet", "F⁻": "singlet"}, "in_ωB97M-V_eV": {"adiabatic ionisation energy": 17.43, "adiabatic electron affinity": 3.34}}], "thresholds": [{"bond dissociation energy at 0 K": "MoHF5 → MoHF4 + F", "eV": {"ωB97M-V": 3.27, "PBE0-D3(BJ)": 3.34, "r²SCAN-D4": 3.81, "B2GP-PLYP-D3(BJ)": 3.39, "CCSD(T)": 3.37}, "agreement": "They agree on its sign, and span 0.54 eV (17% of ωB97M-V's).", "of_which_eV": {"zero-point": -0.12, "spin–orbit": -0.01}}, {"dissociative ionisation": "e⁻ + MoHF5 → MoHF4⁺ (rearranged) + F + 2 e⁻", "eV": {"ωB97M-V": 12.52, "PBE0-D3(BJ)": 12.65, "r²SCAN-D4": 13.4, "B2GP-PLYP-D3(BJ)": 12.76, "CCSD(T)": 12.73}, "agreement": "They agree on its sign, and span 0.88 eV (7% of ωB97M-V's).", "of_which_eV": {"zero-point": -0.09}, "dissociation_energy_of_MoHF5⁺_into_these_in_ωB97M-V_eV": 4.64}, {"dissociative ionisation": "e⁻ + MoHF5 → MoHF4 + F⁺ + 2 e⁻", "eV": {"ωB97M-V": 20.7, "PBE0-D3(BJ)": 20.77, "r²SCAN-D4": 21.33, "B2GP-PLYP-D3(BJ)": 20.76, "CCSD(T)": 20.7}, "agreement": "They agree on its sign, and span 0.63 eV (3% of ωB97M-V's).", "of_which_eV": {"zero-point": -0.12, "spin–orbit": 0.0}, "dissociation_energy_of_MoHF5⁺_into_these_in_ωB97M-V_eV": 12.82}, {"dissociative attachment": "e⁻ + MoHF5 → MoHF4⁻ + F", "eV": {"ωB97M-V": 0.06, "PBE0-D3(BJ)": 0.26, "r²SCAN-D4": 0.93, "B2GP-PLYP-D3(BJ)": 0.25, "CCSD(T)": 0.14}, "agreement": "They agree on its sign, and span 0.87 eV (1450% of ωB97M-V's).", "of_which_eV": {"zero-point": -0.19, "spin–orbit": 0.0}, "dissociation_energy_of_MoHF5⁻_into_these_in_ωB97M-V_eV": 3.89}, {"dissociative attachment": "e⁻ + MoHF5 → MoHF4 + F⁻", "eV": {"ωB97M-V": -0.07, "PBE0-D3(BJ)": 0.12, "r²SCAN-D4": 0.52, "B2GP-PLYP-D3(BJ)": 0.04, "CCSD(T)": 0.03}, "agreement": "They disagree on its sign, and span 0.59 eV (843% of ωB97M-V's).", "of_which_eV": {"zero-point": -0.12, "spin–orbit": 0.0}, "dissociation_energy_of_MoHF5⁻_into_these_in_ωB97M-V_eV": 3.77}, {"ion pair": "e⁻ + MoHF5 → MoHF4⁺ (rearranged) + F⁻ + e⁻", "eV": {"ωB97M-V": 9.18, "PBE0-D3(BJ)": 9.43, "r²SCAN-D4": 10.11, "B2GP-PLYP-D3(BJ)": 9.41, "CCSD(T)": 9.39}, "agreement": "They agree on its sign, and span 0.93 eV (10% of ωB97M-V's).", "of_which_eV": {"zero-point": -0.09}}]}], "notes": ["In ωB97M-V the lowest dissociative ionisation here is e⁻ + MoHF5 → MoF5⁺ + H + 2 e⁻, at 11.29 eV. It's the lowest in the other methods too.", "In ωB97M-V the lowest dissociative attachment here is e⁻ + MoHF5 → MoF5⁻ + H, at -2.29 eV. It's the lowest in the other methods too."]}, "structures": [{"species": "MoHF5", "spin": "singlet", "in_ωB97X-D3(BJ)": {"parts": [{"part": "Mo", "count": 1, "Hirshfeld_charge_e": 1.06}, {"part": "H", "count": 1, "distances_Å": {"Mo–H": 1.646}, "Hirshfeld_charge_e": -0.03}, {"part": "F", "count": 5, "distances_Å": {"Mo–F": 1.829}, "Hirshfeld_charge_e": -0.21}], "angles_degrees": {"F–Mo–F": [81, 82, 86, 93, 129, 130, 142, 143], "F–Mo–H": [73, 78, 79, 129, 130]}, "zero_point_energy_eV": 0.577, "harmonic_wavenumbers_cm⁻¹": "84 212 225 274 293 330 380 585 653 725 734 748 875 1075 2120", "atoms_Å": "Mo 0.000 0.000 0.000; H -1.234 0.804 0.735; F 0.501 0.003 -1.759; F 0.608 -1.705 0.266; F 0.641 0.185 1.708; F -1.557 -0.768 -0.567; F 0.566 1.738 -0.136"}}, {"species": "MoHF5⁺", "spin": "doublet", "⟨S²⟩_in_ωB97M-V": 0.75, "starts_relaxed": {"by the learned potential": 20, "by DFT": 9}, "in_ωB97X-D3(BJ)": {"parts": [{"part": "Mo", "count": 1, "Hirshfeld_charge_e": 1.22, "Hirshfeld_spin": 0.79}, {"part": "H", "count": 1, "distances_Å": {"Mo–H": 2.972}, "Hirshfeld_charge_e": 0.31, "Hirshfeld_spin": 0.0}, {"part": "F", "count": 1, "distances_Å": {"Mo–F": 1.783}, "Hirshfeld_charge_e": -0.12, "Hirshfeld_spin": 0.09}, {"part": "F", "count": 1, "distances_Å": {"Mo–F": 1.792}, "Hirshfeld_charge_e": -0.14, "Hirshfeld_spin": 0.08}, {"part": "F", "count": 1, "distances_Å": {"Mo–F": 2.261}, "Hirshfeld_charge_e": -0.07, "Hirshfeld_spin": 0.01}, {"part": "F", "count": 2, "distances_Å": {"Mo–F": 1.768}, "Hirshfeld_charge_e": -0.1, "Hirshfeld_spin": 0.02}], "angles_degrees": {"F–Mo–F": [81, 98, 101, 111, 112, 130, 177], "F–Mo–H": [14, 68, 86, 87, 169]}, "zero_point_energy_eV": 0.578, "harmonic_wavenumbers_cm⁻¹": "72 136 164 177 189 211 232 238 280 503 785 803 818 824 3895", "atoms_Å": "Mo 0.000 0.000 0.000; H -2.969 -0.020 -0.112; F 1.738 -0.113 0.385; F -0.737 -0.685 1.484; F -2.179 0.195 -0.570; F -0.042 -1.180 -1.316; F -0.119 1.763 -0.042"}}, {"species": "MoHF5⁻", "spin": "doublet", "⟨S²⟩_in_ωB97M-V": 0.75, "starts_relaxed": {"by the learned potential": 20, "by DFT": 9}, "in_ωB97X-D3(BJ)": {"parts": [{"part": "Mo", "count": 1, "Hirshfeld_charge_e": 0.76, "Hirshfeld_spin": 0.83}, {"part": "H", "count": 1, "distances_Å": {"Mo–H": 1.699}, "Hirshfeld_charge_e": -0.16, "Hirshfeld_spin": 0.0}, {"part": "F", "count": 1, "distances_Å": {"Mo–F": 1.936}, "Hirshfeld_charge_e": -0.36, "Hirshfeld_spin": 0.04}, {"part": "F", "count": 2, "distances_Å": {"Mo–F": 1.906}, "Hirshfeld_charge_e": -0.34, "Hirshfeld_spin": 0.07}, {"part": "F", "count": 1, "distances_Å": {"Mo–F": 1.853}, "Hirshfeld_charge_e": -0.28, "Hirshfeld_spin": -0.01}, {"part": "F", "count": 1, "distances_Å": {"Mo–F": 1.878}, "Hirshfeld_charge_e": -0.3, "Hirshfeld_spin": 0.0}], "angles_degrees": {"F–Mo–F": [82, 86, 90, 91, 95, 114, 164, 171], "F–Mo–H": [76, 88, 91, 157]}, "zero_point_energy_eV": 0.48, "harmonic_wavenumbers_cm⁻¹": "114 135 168 200 211 275 277 517 530 556 608 637 672 907 1931", "atoms_Å": "Mo 0.000 0.000 0.000; H -1.334 0.130 1.045; F 0.944 -0.282 -1.667; F 0.236 -1.834 0.461; F 1.101 0.357 1.448; F -1.489 -0.306 -1.103; F 0.017 1.883 -0.290"}}], "notes_on_the_results": {"doubts": ["CCSD(T) is unsure, since its triples move it by 0.78 eV for e⁻ + MoHF5 → MoHF4⁻ + F (and over 0.6 eV for the anion's vertical detachment energy and 2 more thresholds).", "In ωB97M-V, MoHF4⁺ is a mixture of spins (⟨S²⟩ is 0.98, against 0.00 for a pure singlet), and no energy is corrected for that.", "The run of MoHF4⁺ with spin–orbit coupling didn't converge in its own spin, so its values lack that shift."]}, "run_times": ["ωB97X-D3(BJ) relaxations of a neutral species, with its vibrations, and its single points in four functionals and with spin–orbit coupling, and its ions at that structure, its Hartree–Fock orbitals and its dipole in small fields, in PySCF (7 atoms): 431 s on 8 vCPUs (AMD EPYC).", "CCSD(T) in a quadruple-zeta basis, in PySCF, 12 runs (6 to 7 atoms): 188 to 4,336 s each on 32 vCPUs (AMD EPYC, Intel Xeon).", "search over the ions' shapes, conformers and spins, with the learned potential OrbMol-v2, 3 runs (6 to 7 atoms): 24 to 48 s each on 4 vCPUs (AMD EPYC).", "ωB97X-D3(BJ) relaxations of a cation, with its vibrations, and its single points in four functionals and with spin–orbit coupling, in PySCF (7 atoms): 710 s on 8 vCPUs (Intel Xeon).", "ωB97X-D3(BJ) relaxations of an anion, with its vibrations, and its single points in four functionals and with spin–orbit coupling, in PySCF (7 atoms): 1,801 s on 8 vCPUs (AMD EPYC).", "ωB97X-D3(BJ) relaxations of a neutral species, with its vibrations, and its single points in four functionals and with spin–orbit coupling, and its ions at that structure, its Hartree–Fock orbitals and its dipole in small fields, in PySCF, 4 runs (1 to 6 atoms): 6 to 925 s each on 4 vCPUs (AMD EPYC).", "ωB97X-D3(BJ) relaxations of a cation, with its vibrations, and its single points in four functionals and with spin–orbit coupling, in PySCF, 4 runs (1 to 6 atoms): 4 to 658 s each on 4 vCPUs (AMD EPYC, Intel Xeon).", "ωB97X-D3(BJ) relaxations of an anion, with its vibrations, and its single points in four functionals and with spin–orbit coupling, in PySCF, 4 runs (1 to 6 atoms): 4 to 2,392 s each on 4 vCPUs (AMD EPYC).", "CCSD(T) in a quadruple-zeta basis, in PySCF, 6 runs (1 atoms): 4 to 8 s each on 4 vCPUs (AMD EPYC).", "CCSD(T) in a quadruple-zeta basis, in PySCF, 6 runs (6 atoms): 197 to 1,416 s each on 16 vCPUs (AMD EPYC, Intel Xeon)."]}